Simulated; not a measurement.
{"molecule": "Mn(MeCp)(CO)2", "what": "How dicarbonyl(methylcyclopentadienyl)manganese ionises, takes up an electron and breaks into ions, in the gas", "formula": "C8H7MnO2", "ligands": {"MeCp": "methylcyclopentadienyl", "CO": "carbonyl"}, "about": "Each species is calculated as one molecule in vacuum, in its lowest form found. Molecules are chosen to fill series, and some have never been made.", "series": ["The ions of M(MeCp)(CO)2, in the gas", "The ions of Mn(CO)2X, in the gas", "The ions of Mn(MeCp)(CO)ₙ, in the gas", "Ions by the loss of MeCp from M(MeCp)(CO)2, in the gas", "Ions by the loss of X from Mn(CO)2X, in the gas", "Ions by the loss of MeCp from Mn(MeCp)(CO)ₙ, in the gas", "Ions by the loss of CO from M(MeCp)(CO)2, in the gas", "Ions by the loss of CO from Mn(CO)2X, in the gas", "Ions by the loss of CO from Mn(MeCp)(CO)ₙ, in the gas"], "method": {"program": "PySCF 2.15.1, with density fitting. Our own code converges most of its orbitals, by direct minimisation, moves the atoms, and does some of its sums in a faster order.", "structures": "Relaxed in ωB97X-D3(BJ) and def2-TZVP (def2-SVP on C and H past 12 atoms), with core potentials beyond Kr, and with diffuse s and p functions for an anion. Differences of its forces gave the harmonic vibrations. Hirshfeld's charges and spins rest on spherical, spin-restricted Hartree–Fock atoms in their ground configurations, with fractional fillings.", "search": "A neutral's shapes, conformers and spins were searched with the learned potential OrbMol-v2, and then with DFT. Each ion was relaxed in its likely spins, first in def2-SVP, from the neutral's structure, from forms that the potential proposed and, with up to 8 atoms, from stretched and bent ones. It's the lowest form that any start reached, even if its bonds changed. Other isomers weren't searched for, and may lie lower.", "energies": "Differences of single points on those structures, with all electrons and scalar relativity (X2C), in x2c-TZVPPall with diffuse s, p and d functions (on H, x2c-TZVPall with a diffuse s). Each electronic state is the lowest found in ωB97X-D3(BJ), and the other methods start from it. Open shells are unrestricted, and so is a singlet where that was found to lower it. The main method is ωB97M-V, whose VV10 term is added after convergence, and B2GP-PLYP is a double hybrid. Each species has the spin that is lowest in ωB97M-V, unless all three other functionals put another lower. PBE0, and r²SCAN more so, tend to spread a hole or an extra electron too widely, which makes such ions too stable. An anion counts only if it holds its electron, in ωB97M-V and at its own structure, since the energy of one that doesn't depends on the basis.", "shared_terms": "Every method's value includes the same spin–orbit shift, from two-component X2C with Boettger's screening, in a split-valence basis, with 30% exact and 70% non-collinear Slater exchange, whose spin part is scaled where a transition metal's spin would otherwise change. In tests that scaling itself lowered a state by up to 0.14 eV (2% of an ionisation energy), and which states had it isn't recorded. The shift can also miss much of a degenerate level's lowering, which matters most in small radicals of heavy metals. Adiabatic values and thresholds are for 0 K, with the same unscaled zero-point energies. Vertical ones have none. An affinity is positive where the anion lies below the neutral.", "neutrals_whose_search_was_refined_in_PBE0-D3(BJ)_in_dft": ["Mn(MeCp)(CO)2", "MeCp", "CO"]}, "checks_against_measurements": ["On 24 measured vertical ionisation energies of transition metals' compounds (d⁰ and d¹⁰ halides and oxides, metallocenes and two carbonyls), ωB97M-V is off by a mean of 0.22 eV (2.3%), which passes the limit of 5% that was set beforehand, as do its trends. It had no case like this one, so this counts as unchecked.", "On 23 measured adiabatic ionisation energies of transition metals' compounds (small oxides, carbonyls, Cp compounds and three monofluorides), ωB97M-V is off by a mean of 0.22 eV (2.9%), which passes the limit of 5% that was set beforehand, as do its trends. Its mean signed error is -1.8%, and its largest is 0.68 eV. Its differences between related molecules are 16% off, and 37 of the 38 that are clearly not zero have the right sign. The other methods' mean errors are PBE0-D3(BJ) 2.4% on 23, r²SCAN-D4 2.7% on 23, B2GP-PLYP-D3(BJ) 7.1% on 23, CCSD(T) 1.7% on 14.", "On 36 measured adiabatic electron affinities of transition metals' compounds (mostly oxides and carbonyls, with only two halides), ωB97M-V is off by a mean of 0.20 eV (9.8%), which passes the limit of 12% that was set beforehand, as do its trends. It had no case like this one, so this counts as unchecked.", "On 14 measured vertical detachment energies (two thirds of them of metal halides' closed-shell anions), ωB97M-V is off by a mean of 0.13 eV (2.7%), but that is too few to judge. It gave no value for 1 more. Its mean signed error is -2.0%, and its largest is 0.22 eV. Its differences between related molecules are 17% off, and 5 of the 5 that are clearly not zero have the right sign. The other methods' mean errors are PBE0-D3(BJ) 11.1% on 14, r²SCAN-D4 15.0% on 14, B2GP-PLYP-D3(BJ) 5.4% on 14, CCSD(T) 1.2% on 14.", "On 16 measured thresholds of dissociative ionisation (of halomethanes, three hydrides and three carbonyls), ωB97M-V is off by a mean of 0.25 eV (2.1%), which passes the limit of 3% that was set beforehand, as do its trends. It had no case like this one, so this counts as unchecked.", "Vertical affinities and the other thresholds have no check of their own."], "check_of_the_search": "120 of these molecules, of up to 25 atoms, were drawn at random and calculated again from other starts, with twice the search. Of 63 main-group ones, 59 kept their ionisation energies and adiabatic affinity within 0.05 eV (about 0.5% of an ionisation energy), and in 1 a value changed by over 0.2 eV or only one search found the ion. Of 57 with a transition metal, 54 kept their ionisation energies and adiabatic affinity within 0.05 eV (about 0.5% of an ionisation energy), and in none a value changed by over 0.2 eV or only one search found the ion.", "check_in_a_second_code": "Psi4 1.11 repeated ωB97M-V's single points for 56 small molecules drawn at random, from its own first guess and with no search for the electronic state. Of 99 adiabatic ionisation energies and affinities, 88 agree within 0.02 eV (about 0.2% of an ionisation energy, or 1% of an affinity), and 9 differ by over 0.1 eV. In 8 of those Psi4's total energies are the higher, as they would be if it stopped in a higher state. The median difference is 0.3 meV. ", "doubts": ["Some of these results are doubtful; see the notes after them."], "ionisation": {"vertical_ionisation_energy": {"eV": {"ωB97M-V": 6.77, "PBE0-D3(BJ)": 6.82, "r²SCAN-D4": 7.1, "B2GP-PLYP-D3(BJ)": 7.0}, "agreement": "They agree on its sign, and span 0.33 eV (5% of ωB97M-V's).", "of_which_eV": {"spin–orbit": 0.0}}, "adiabatic_ionisation_energy": {"eV": {"ωB97M-V": 6.45, "PBE0-D3(BJ)": 6.62, "r²SCAN-D4": 7.01, "B2GP-PLYP-D3(BJ)": 6.85}, "agreement": "They agree on its sign, and span 0.56 eV (9% of ωB97M-V's).", "of_which_eV": {"zero-point": -0.01, "spin–orbit": 0.0}}, "the_ion's_relaxation_from_the_neutral's_structure_in_ωB97M-V_eV": -0.31, "the_orbital_that_is_emptied_in_ωB97M-V": {"percent_on": {"Mn 3d": 81, "C 2p": 11, "O 2p": 6}, "rms_radius_Å": 1.3, "without_that_electron_it_is_a": "quartet"}}, "attachment": {"vertical_electron_affinity": {"eV": {"ωB97M-V": 0.86, "PBE0-D3(BJ)": 0.93, "r²SCAN-D4": 1.15, "B2GP-PLYP-D3(BJ)": 0.43}, "agreement": "They agree on its sign, and span 0.72 eV (84% of ωB97M-V's).", "of_which_eV": {"spin–orbit": 0.0}}, "adiabatic_electron_affinity": {"eV": {"ωB97M-V": 1.17, "PBE0-D3(BJ)": 1.28, "r²SCAN-D4": 1.57, "B2GP-PLYP-D3(BJ)": 0.93}, "agreement": "They agree on its sign, and span 0.64 eV (55% of ωB97M-V's).", "of_which_eV": {"zero-point": 0.04, "spin–orbit": 0.0}}, "anion's_vertical_detachment_energy": {"eV": {"ωB97M-V": 1.51, "PBE0-D3(BJ)": 1.54, "r²SCAN-D4": 1.73, "B2GP-PLYP-D3(BJ)": 1.59}, "agreement": "They agree on its sign, and span 0.22 eV (15% of ωB97M-V's).", "of_which_eV": {"spin–orbit": 0.0}}, "the_ion's_relaxation_from_the_neutral's_structure_in_ωB97M-V_eV": -0.27, "the_extra_electron's_orbital_in_the_relaxed_anion_in_ωB97M-V": {"percent_on": {"Mn 3d": 38, "C 2p": 38, "O 2p": 21}, "rms_radius_Å": 1.8, "without_that_electron_it_is_a": "triplet"}}, "breaking": {"a_threshold_is": "The least energy that an electron has to bring, for two parts at rest in their lowest forms. An ion can appear later than that, since no barrier or rate of breaking is calculated, and attachment happens only at the molecule's resonances, which aren't calculated either. A negative threshold means that the step gives out energy. To break a bond into neutrals or an ion pair, an electron usually has to excite the molecule first, which can take several eV more than the energy given. Only the breaks that are listed were calculated, and another, such as one within a ligand or the loss of H2 or HX, may need less.", "breaks": [{"parts": [{"species": "Mn(CO)2", "name": "dicarbonylmanganese", "spins": {"Mn(CO)2": "quartet", "Mn(CO)2⁺": "quintet", "Mn(CO)2⁻": "triplet"}, "in_ωB97M-V_eV": {"adiabatic ionisation energy": 6.16, "adiabatic electron affinity": 0.71}}, {"species": "MeCp", "name": "methylcyclopentadienyl radical", "spins": {"MeCp": "doublet", "MeCp⁺": "triplet", "MeCp⁻": "singlet"}, "in_ωB97M-V_eV": {"adiabatic ionisation energy": 8.0, "adiabatic electron affinity": 1.6}}], "thresholds": [{"bond dissociation energy at 0 K": "Mn(MeCp)(CO)2 → Mn(CO)2 + MeCp", "eV": {"ωB97M-V": 3.71, "PBE0-D3(BJ)": 3.31, "r²SCAN-D4": 3.47, "B2GP-PLYP-D3(BJ)": 3.8}, "agreement": "They agree on its sign, and span 0.49 eV (13% of ωB97M-V's).", "of_which_eV": {"zero-point": -0.17, "spin–orbit": 0.0}}, {"dissociative ionisation": "e⁻ + Mn(MeCp)(CO)2 → Mn(CO)2⁺ + MeCp + 2 e⁻", "eV": {"ωB97M-V": 9.86, "PBE0-D3(BJ)": 9.97, "r²SCAN-D4": 10.68, "B2GP-PLYP-D3(BJ)": 10.3}, "agreement": "They agree on its sign, and span 0.82 eV (8% of ωB97M-V's).", "of_which_eV": {"zero-point": -0.19, "spin–orbit": 0.0}, "dissociation_energy_of_Mn(MeCp)(CO)2⁺_into_these_in_ωB97M-V_eV": 3.41}, {"dissociative ionisation": "e⁻ + Mn(MeCp)(CO)2 → Mn(CO)2 + MeCp⁺ + 2 e⁻", "eV": {"ωB97M-V": 11.71, "PBE0-D3(BJ)": 11.21, "r²SCAN-D4": 11.32, "B2GP-PLYP-D3(BJ)": 11.68}, "agreement": "They agree on its sign, and span 0.50 eV (4% of ωB97M-V's).", "of_which_eV": {"zero-point": -0.14, "spin–orbit": 0.0}, "dissociation_energy_of_Mn(MeCp)(CO)2⁺_into_these_in_ωB97M-V_eV": 5.26}, {"dissociative attachment": "e⁻ + Mn(MeCp)(CO)2 → Mn(CO)2⁻ + MeCp", "eV": {"ωB97M-V": 3.0, "PBE0-D3(BJ)": 2.6, "r²SCAN-D4": 2.79, "B2GP-PLYP-D3(BJ)": 3.53}, "agreement": "They agree on its sign, and span 0.93 eV (31% of ωB97M-V's).", "of_which_eV": {"zero-point": -0.22, "spin–orbit": 0.0}, "dissociation_energy_of_Mn(MeCp)(CO)2⁻_into_these_in_ωB97M-V_eV": 4.17}, {"dissociative attachment": "e⁻ + Mn(MeCp)(CO)2 → Mn(CO)2 + MeCp⁻", "eV": {"ωB97M-V": 2.11, "PBE0-D3(BJ)": 1.76, "r²SCAN-D4": 1.97, "B2GP-PLYP-D3(BJ)": 2.15}, "agreement": "They agree on its sign, and span 0.39 eV (18% of ωB97M-V's).", "of_which_eV": {"zero-point": -0.19, "spin–orbit": 0.0}, "dissociation_energy_of_Mn(MeCp)(CO)2⁻_into_these_in_ωB97M-V_eV": 3.28}, {"ion pair": "e⁻ + Mn(MeCp)(CO)2 → Mn(CO)2⁺ + MeCp⁻ + e⁻", "eV": {"ωB97M-V": 8.26, "PBE0-D3(BJ)": 8.42, "r²SCAN-D4": 9.18, "B2GP-PLYP-D3(BJ)": 8.65}, "agreement": "They agree on its sign, and span 0.92 eV (11% of ωB97M-V's).", "of_which_eV": {"zero-point": -0.2, "spin–orbit": 0.0}}]}, {"parts": [{"species": "Mn(MeCp)(CO)", "name": "carbonyl(methylcyclopentadienyl)manganese", "spins": {"Mn(MeCp)(CO)": "quintet", "Mn(MeCp)(CO)⁺": "sextet", "Mn(MeCp)(CO)⁻": "quartet"}, "in_ωB97M-V_eV": {"adiabatic ionisation energy": 6.01, "adiabatic electron affinity": 0.49}}, {"species": "CO", "name": "carbon monoxide", "spins": {"CO": "singlet", "CO⁺": "doublet"}, "in_ωB97M-V_eV": {"adiabatic ionisation energy": 14.21}, "notes": ["No form of CO⁻ was found that holds its electron and lies less than 1 eV above CO, in ωB97X-D3(BJ) and without zero-point energy."]}], "thresholds": [{"bond dissociation energy at 0 K": "Mn(MeCp)(CO)2 → Mn(MeCp)(CO) + CO", "eV": {"ωB97M-V": 0.98, "PBE0-D3(BJ)": 1.13, "r²SCAN-D4": 1.73, "B2GP-PLYP-D3(BJ)": 1.74}, "agreement": "They agree on its sign, and span 0.76 eV (78% of ωB97M-V's).", "of_which_eV": {"zero-point": -0.14, "spin–orbit": 0.0}}, {"dissociative ionisation": "e⁻ + Mn(MeCp)(CO)2 → Mn(MeCp)(CO)⁺ + CO + 2 e⁻", "eV": {"ωB97M-V": 6.99, "PBE0-D3(BJ)": 7.22, "r²SCAN-D4": 8.06, "B2GP-PLYP-D3(BJ)": 7.47}, "agreement": "They agree on its sign, and span 1.07 eV (15% of ωB97M-V's).", "of_which_eV": {"zero-point": -0.12, "spin–orbit": 0.0}, "dissociation_energy_of_Mn(MeCp)(CO)2⁺_into_these_in_ωB97M-V_eV": 0.55}, {"dissociative ionisation": "e⁻ + Mn(MeCp)(CO)2 → Mn(MeCp)(CO) + CO⁺ + 2 e⁻", "eV": {"ωB97M-V": 15.2, "PBE0-D3(BJ)": 15.11, "r²SCAN-D4": 15.57, "B2GP-PLYP-D3(BJ)": 15.77}, "agreement": "They agree on its sign, and span 0.66 eV (4% of ωB97M-V's).", "of_which_eV": {"zero-point": -0.14, "spin–orbit": 0.0}, "dissociation_energy_of_Mn(MeCp)(CO)2⁺_into_these_in_ωB97M-V_eV": 8.75}, {"dissociative attachment": "e⁻ + Mn(MeCp)(CO)2 → Mn(MeCp)(CO)⁻ + CO", "eV": {"ωB97M-V": 0.49, "PBE0-D3(BJ)": 0.54, "r²SCAN-D4": 0.87, "B2GP-PLYP-D3(BJ)": 1.27}, "agreement": "They agree on its sign, and span 0.78 eV (159% of ωB97M-V's).", "of_which_eV": {"zero-point": -0.2, "spin–orbit": 0.0}, "dissociation_energy_of_Mn(MeCp)(CO)2⁻_into_these_in_ωB97M-V_eV": 1.66}, {"ion pair": "e⁻ + Mn(MeCp)(CO)2 → Mn(MeCp)(CO)⁻ + CO⁺ + e⁻", "eV": {"ωB97M-V": 14.7, "PBE0-D3(BJ)": 14.52, "r²SCAN-D4": 14.71, "B2GP-PLYP-D3(BJ)": 15.3}, "agreement": "They agree on its sign, and span 0.78 eV (5% of ωB97M-V's).", "of_which_eV": {"zero-point": -0.19, "spin–orbit": 0.0}}]}], "notes": ["In ωB97M-V the lowest dissociative ionisation here is e⁻ + Mn(MeCp)(CO)2 → Mn(MeCp)(CO)⁺ + CO + 2 e⁻, at 6.99 eV. It's the lowest in the other methods too.", "In ωB97M-V the lowest dissociative attachment here is e⁻ + Mn(MeCp)(CO)2 → Mn(MeCp)(CO)⁻ + CO, at 0.49 eV. It's the lowest in the other methods too."]}, "structures": [{"species": "Mn(MeCp)(CO)2", "spin": "triplet", "⟨S²⟩_in_ωB97M-V": 2.04, "spins_relaxed": ["singlet", "triplet"], "electronic_energies_of_other_low_spins_over_this_one_eV": {"singlet": {"ωB97M-V": 0.19, "PBE0-D3(BJ)": 0.29, "r²SCAN-D4": 0.14, "B2GP-PLYP-D3(BJ)": -0.26}}, "in_ωB97X-D3(BJ)": {"parts": [{"part": "Mn", "count": 1, "Hirshfeld_charge_e": 0.07, "Hirshfeld_spin": 1.83}, {"part": "MeCp", "count": 1, "distances_Å": {"Mn–C": [2.131, 2.132, 2.175, 2.178, 2.186]}, "Hirshfeld_charge_e": 0.01, "Hirshfeld_spin": 0.05}, {"part": "CO", "count": 2, "distances_Å": {"Mn–C": 1.844}, "Hirshfeld_charge_e": -0.04, "Hirshfeld_spin": 0.06}], "angles_degrees": {"C–Mn–C": [104], "C–Mn–MeCp": [128, 129]}, "zero_point_energy_eV": 3.526, "atoms_Å": "Mn 0.000 0.000 0.000; C 1.791 -1.033 0.675; C 1.748 -1.078 -0.751; C 1.766 -2.316 -1.601; C 1.783 0.269 -1.223; C 1.798 1.141 -0.102; C 1.805 0.327 1.085; H 1.775 -1.905 1.330; H 1.259 -2.147 -2.563; H 1.266 -3.155 -1.094; H 2.803 -2.621 -1.815; H 1.756 0.567 -2.272; H 1.836 2.229 -0.129; H 1.849 0.693 2.110; C -1.203 -1.165 -0.771; O -1.876 -1.939 -1.283; C -1.071 1.243 0.840; O -1.665 2.055 1.388"}}, {"species": "Mn(MeCp)(CO)2⁺", "spin": "quartet", "⟨S²⟩_in_ωB97M-V": 3.85, "spins_relaxed": ["doublet", "quartet", "sextet"], "electronic_energies_of_other_low_spins_over_this_one_eV": {"sextet": {"ωB97M-V": 0.21, "PBE0-D3(BJ)": 0.32, "r²SCAN-D4": 0.82, "B2GP-PLYP-D3(BJ)": 0.26}}, "starts_relaxed": {"by the learned potential": 66, "by DFT": 7}, "in_ωB97X-D3(BJ)": {"parts": [{"part": "Mn", "count": 1, "Hirshfeld_charge_e": 0.28, "Hirshfeld_spin": 2.9}, {"part": "MeCp", "count": 1, "distances_Å": {"Mn–C": [2.174, 2.179, 2.195, 2.201, 2.206]}, "Hirshfeld_charge_e": 0.35, "Hirshfeld_spin": 0.02}, {"part": "CO", "count": 2, "distances_Å": {"Mn–C": 1.974}, "Hirshfeld_charge_e": 0.19, "Hirshfeld_spin": 0.04}], "angles_degrees": {"C–Mn–C": [98], "C–Mn–MeCp": [130, 131]}, "zero_point_energy_eV": 3.516, "atoms_Å": "Mn 0.000 0.000 0.000; C 1.815 -1.057 0.674; C 1.741 -1.062 -0.766; C 1.758 -2.277 -1.646; C 1.816 0.302 -1.196; C 1.857 1.129 -0.047; C 1.877 0.278 1.115; H 1.800 -1.947 1.306; H 1.277 -2.082 -2.616; H 1.263 -3.133 -1.165; H 2.802 -2.566 -1.844; H 1.800 0.640 -2.233; H 1.913 2.219 -0.035; H 1.921 0.618 2.151; C -1.354 -1.289 -0.634; O -2.081 -2.058 -1.016; C -1.233 1.380 0.710; O -1.902 2.186 1.121"}}, {"species": "Mn(MeCp)(CO)2⁻", "spin": "doublet", "⟨S²⟩_in_ωB97M-V": 0.87, "spins_relaxed": ["doublet", "quartet"], "starts_relaxed": {"by the learned potential": 44, "by DFT": 6}, "in_ωB97X-D3(BJ)": {"parts": [{"part": "Mn", "count": 1, "Hirshfeld_charge_e": -0.03, "Hirshfeld_spin": 1.3}, {"part": "MeCp", "count": 1, "distances_Å": {"Mn–C": [2.157, 2.173, 2.18, 2.204, 2.22]}, "Hirshfeld_charge_e": -0.32, "Hirshfeld_spin": 0.05}, {"part": "CO", "count": 2, "distances_Å": {"Mn–C": 1.761}, "Hirshfeld_charge_e": -0.32, "Hirshfeld_spin": -0.18}], "angles_degrees": {"C–Mn–C": [89], "C–Mn–MeCp": [135, 136]}, "zero_point_energy_eV": 3.485, "atoms_Å": "Mn 0.000 0.000 0.000; C 1.812 -1.023 0.651; C 1.775 -1.049 -0.778; C 1.759 -2.282 -1.640; C 1.822 0.298 -1.234; C 1.834 1.160 -0.102; C 1.839 0.339 1.075; H 1.794 -1.903 1.295; H 1.280 -2.075 -2.609; H 1.189 -3.089 -1.156; H 2.781 -2.653 -1.836; H 1.782 0.609 -2.280; H 1.856 2.250 -0.122; H 1.871 0.696 2.104; C -1.295 -1.080 -0.508; O -2.158 -1.809 -0.847; C -1.210 1.126 0.606; O -2.022 1.878 1.013"}}], "notes_on_the_results": {"doubts": ["The methods disagree on the spin of Mn(MeCp)(CO)2: the singlet is lower in B2GP-PLYP-D3(BJ), by up to 0.26 eV. The relaxed Mn(MeCp)(CO)2 is taken as the triplet in every method.", "In the reference determinant of B2GP-PLYP-D3(BJ), Mn(MeCp)(CO)2 is a mixture of spins (⟨S²⟩ is 2.27, against 2.00 for a pure triplet), which makes B2GP-PLYP-D3(BJ) less sure.", "In the reference determinant of B2GP-PLYP-D3(BJ), Mn(MeCp)(CO)2⁻ is a mixture of spins (⟨S²⟩ is 1.91, against 0.75 for a pure doublet), which makes B2GP-PLYP-D3(BJ) less sure.", "In the reference determinant of B2GP-PLYP-D3(BJ), Mn(CO)2 is a mixture of spins (⟨S²⟩ is 4.38, against 3.75 for a pure quartet), which makes B2GP-PLYP-D3(BJ) less sure.", "The methods disagree on the spin of Mn(CO)2⁻: the quintet is lower in ωB97M-V, by up to 0.03 eV. The relaxed Mn(CO)2⁻ is taken as the triplet in every method.", "In ωB97M-V, Mn(CO)2⁻ is a mixture of spins (⟨S²⟩ is 3.42, against 2.00 for a pure triplet), and no energy is corrected for that.", "The methods disagree on the spin of MeCp⁺: the singlet is lower in ωB97M-V, by up to 0.04 eV. The relaxed MeCp⁺ is taken as the triplet in every method.", "In the reference determinant of B2GP-PLYP-D3(BJ), Mn(MeCp)(CO) is a mixture of spins (⟨S²⟩ is 6.73, against 6.00 for a pure quintet), which makes B2GP-PLYP-D3(BJ) less sure.", "In ωB97M-V, Mn(MeCp)(CO)⁻ is a mixture of spins (⟨S²⟩ is 4.38, against 3.75 for a pure quartet), and no energy is corrected for that.", "In ωB97M-V, Mn(MeCp)(CO)2⁻ at the neutral's structure is a mixture of spins (⟨S²⟩ is 0.96, against 0.75 for a pure doublet), and no energy is corrected for that.", "In the reference determinant of B2GP-PLYP-D3(BJ), Mn(MeCp)(CO)2 at the anion's structure is a mixture of spins (⟨S²⟩ is 2.62, against 2.00 for a pure triplet), which makes B2GP-PLYP-D3(BJ) less sure.", "In B2GP-PLYP-D3(BJ), Mn(MeCp)(CO)2 at the anion's structure slid away from the electronic state that it started in."]}, "run_times": ["ωB97X-D3(BJ) relaxations of a neutral species, with its vibrations, and its single points in four functionals and with spin–orbit coupling, and its ions at that structure, its Hartree–Fock orbitals and its dipole in small fields, in PySCF, 2 runs (16 to 18 atoms): 2,268 to 3,682 s each on 8 vCPUs (AMD EPYC).", "search over the ions' shapes, conformers and spins, with the learned potential OrbMol-v2, 4 runs (5 to 18 atoms): 36 to 221 s each on 4 vCPUs (AMD EPYC).", "ωB97X-D3(BJ) relaxations of a cation, with its vibrations, and its single points in four functionals and with spin–orbit coupling, in PySCF, 2 runs (16 to 18 atoms): 1,684 to 3,529 s each on 8 vCPUs (AMD EPYC).", "ωB97X-D3(BJ) relaxations of an anion, with its vibrations, and its single points in four functionals and with spin–orbit coupling, in PySCF, 2 runs (16 to 18 atoms): 3,302 to 6,856 s each on 8 vCPUs (AMD EPYC).", "search over shapes, conformers and spins, with the learned potential OrbMol-v2, 2 runs (5 to 16 atoms): 15 to 89 s each on 4 vCPUs (AMD EPYC).", "ωB97X-D3(BJ) relaxations of a neutral species, with its vibrations, and its single points in four functionals and with spin–orbit coupling, and its ions at that structure, its Hartree–Fock orbitals and its dipole in small fields, in PySCF, 3 runs (2 to 13 atoms): 21 to 963 s each on 4 vCPUs (AMD EPYC).", "ωB97X-D3(BJ) relaxations of a cation, with its vibrations, and its single points in four functionals and with spin–orbit coupling, in PySCF, 3 runs (2 to 13 atoms): 26 to 557 s each on 4 vCPUs (AMD EPYC).", "ωB97X-D3(BJ) relaxations of an anion, with its vibrations, and its single points in four functionals and with spin–orbit coupling, in PySCF, 2 runs (5 to 13 atoms): 534 to 1,528 s each on 4 vCPUs (AMD EPYC).", "ωB97X-D3(BJ) relaxations of an anion, in PySCF (2 atoms): 14 s on 4 vCPUs (AMD EPYC)."]}